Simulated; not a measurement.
{"formula": "Ba4Y2Cu7O15", "space_group": "Cmmm", "property": "orbital make-up of the electronic states", "method": {"name": "r²SCAN, with Löwdin's projections of the states", "program": "our DFT code", "known_error": "In our tests on 61 crystals, our DFT code and VASP agreed within 0.05 eV on a centre and 1 point on a share nine times in ten, but another choice of orbitals often changes a share by 10 to 60% of itself, and typically moves a centre by 0.1 eV, or by 0.3 for an early metal's d and 0.7 for a metal's p."}, "notes": ["Our DFT code projects the states on free atoms' orbitals, made orthogonal by Löwdin's method, and our own script averages over energy, so counts and shares are approximate.", "A shell's centre is the mean energy of the middle 80% of its filled states, over all its element's atoms, and its marks are the means around their 10% and 90% points. Its count includes its share of the bonds, so a formally empty shell has one too.", "What a shell has below the lowest energy that is counted, as in the 2s bands of N, O and F, is left out, so its count can be short.", "Energies are from the Fermi level, and states are counted down to −12 eV, or −17 for Ba 5p. A shell may have gaps between its marks, so its centre is a mean and needn't be a level. Weight in a distant band can pull a mark far out, and the centre too.", "Densities of states are of both spins, and are converged to about 5%, except beside narrow peaks and in dips. Those at the Fermi level are averaged over about 0.1 eV, so beside a steep edge they take in its tail.", "The rest of the states lies in shells that aren't named, such as most elements' outer s, or in no orbital, as between the atoms. Most metals' empty p shells aren't projected on, so their neighbours' counts and shares take in part of that weight.", "The empty d shell of Ba is projected on for the shares, and not for the counts.", "The d shells of Ba and Y are wide enough to take in part of the neighbours' states, so their weight in the filled states and at the Fermi level can be too high.", "These states are calculated without spin–orbit coupling, which would split Ba 5p.", "The remaining notes are on the crystal's structure and ground state.", "Without a U, r²SCAN can turn an insulating oxide or halide with moments into a metal.", "r²SCAN can give a metal moments that are too large, or that the real one lacks, and can choose the wrong order."], "structure": {"cell": {"a": 3.84, "b": 50.341, "c": 3.864}, "sites": [["Ba", "4i", 0, 0.042, 0], ["Ba", "4i", 0, 0.188, 0], ["Y", "4i", 0, 0.1152, 0], ["Cu", "2c", 0.5, 0, 0.5], ["Cu", "4j", 0, 0.27, 0.5], ["Cu", "4j", 0, 0.3518, 0.5], ["Cu", "4j", 0, 0.4182, 0.5], ["O", "2b", 0.5, 0, 0], ["O", "4i", 0, 0.3558, 0], ["O", "4i", 0, 0.4125, 0], ["O", "4j", 0, 0.0869, 0.5], ["O", "4j", 0, 0.1434, 0.5], ["O", "4j", 0, 0.2328, 0.5], ["O", "4j", 0, 0.3061, 0.5], ["O", "4j", 0, 0.4632, 0.5]], "relaxed_in": "r²SCAN", "starting_structure": "a calculated one from the Materials Project"}, "values": {"filled_shells": {"Ba 5p": {"electrons_per_atom": 5.9, "centre_eV": -11.14, "lower_mark_eV": -11.5, "upper_mark_eV": -9.7}, "Y 4d": {"electrons_per_atom": 1.2, "centre_eV": -3.67, "lower_mark_eV": -5.9, "upper_mark_eV": -1.6}, "Cu 3d": {"electrons_per_atom": 9.2, "centre_eV": -2.81, "lower_mark_eV": -5.0, "upper_mark_eV": -1.0}, "O 2p": {"electrons_per_atom": 5.1, "centre_eV": -2.95, "lower_mark_eV": -5.6, "upper_mark_eV": -0.8}}, "states_at_the_fermi_level_per_eV_per_atom": 0.18, "mean_states_per_eV_per_atom_in_ranges_from_the_fermi_level": {"−1.5 to 0 eV": 0.86, "−0.3 to 0 eV": 0.28, "0 to 0.3 eV": 0.11, "0 to 1.5 eV": 0.15}, "shares_at_the_fermi_level_percent": {"O 2p": 50, "Cu 3d": 40, "Ba 5d": 1, "the rest": 8}, "states_at_the_fermi_level_per_eV_per_atom_of_its_element": {"Ba 5d": 0.013, "Y 4d": 0.008, "Cu 3d": 0.29, "O 2p": 0.17}}, "ground_state": {"method": "r²SCAN", "program": "our DFT code", "energy_above_hull_meV_per_atom": 4, "magnetic_order": "antiferromagnetic"}, "notes_on_the_results": {"notes": ["Within 1.5 eV of the Fermi level the density of states, per eV and atom and averaged over about 0.1 eV, is highest (1.44) at −1.25 eV. It stays above half of that from −2.93 to −0.68 eV, which reaches beyond those 1.5 eV. Within 1.5 eV of the Fermi level it is lowest (0.080) at +0.25 eV."]}, "run_times": {"this_property": ["Our DFT code, r²SCAN single point with density of states, 2 runs (56 atoms, 147 k-points, 432-point k-mesh for the density of states, spin-polarised): 9.7 to 10 min each on 16 vCPUs (AMD EPYC).", "Of these, the runs added for the analysis of the shells (methods run: r²SCAN) used 2.6 vCPU-hours.", "Of these, the runs added for the analysis of the Fermi level (methods run: r²SCAN) used 2.7 vCPU-hours.", "A calculation may also rest on runs that weren't added for it."]}}